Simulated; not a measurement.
{"formula": "NpO2(NO3)2·3H2O", "space_group": "P-1", "property": "Mössbauer parameters", "of": {"nucleus": "237Np"}, "method": {"name": "r²SCAN+rVV10", "program": "dft", "known_error": "In our tests its isomer shifts missed 6 measured ones by 6 mm/s on average, of a range of 92."}, "notes": ["The parameters are for atoms at rest. They are calculated with harder PAW data than usual. Velocities are for the γ ray of 59.54 keV. The coupling is eQVzz, for the ground level's tabulated quadrupole moment Q of +3886 mb (Stone, IAEA, INDC(NDS)-0833, 2021). A site's number counts its element's sites in the structure's order.", "The isomer shift is against NpAl₂, from the density at the nucleus by a straight line that is fitted to the measured shifts of 6 sites. So few sites, of which only one is in a metal, make the known error itself unsure. The one of Np(VI) was missed by 16 mm/s when it was left out of the fit. We haven't compared this nucleus's calculated couplings with measured ones.", "Spin–orbit coupling is left out, which can move the gradients at and beside Np. In our tests it moved some heavy elements' by next to nothing, and Bi's in Bi₂Se₃ by over half.", "The gradients are those of the magnetic state, whose order, uneven filling of the orbitals or slight distortion can give a site a gradient or an asymmetry that the structure's symmetry forbids.", "The remaining notes are on the crystal's structure and ground state.", "A partly filled 5f shell has several states in r²SCAN, and a calculation can end in one that is up to 0.1 eV per atom above the lowest, with another gap and another ranking of the magnetic orders.", "The ground state's moments on neptunium are the spins alone, without the orbital moments that spin–orbit coupling brings. The real moments on neptunium, and their order, may be quite different, or they may vanish.", "r²SCAN puts the filled 5f levels of neptunium too high and the empty ones too low, so the real gap may be much wider than r²SCAN's, as it was by 1.5 to 2 eV in our tests of three dioxides.", "With spin–orbit coupling a gap in r²SCAN+rVV10 is usually too narrow, so it needn't be nearer the real one than the gap without.", "r²SCAN+rVV10 can choose the wrong magnetic order, or give one to a crystal that really has none."], "caution": "The crystal's structure or ground state is in some doubt; see the notes after the results.", "structure": {"cell": {"a": 6.855, "b": 6.982, "c": 9.605, "alpha": 83.02, "beta": 83.41, "gamma": 65.01}, "sites": [["Np", "1a", 0, 0, 0], ["Np", "1g", 0, 0.5, 0.5], ["N", "2i", 0.2598, 0.2262, 0.0483], ["N", "2i", 0.3307, 0.1139, 0.3907], ["H", "2i", 0.2023, 0.8188, 0.4483], ["H", "2i", 0.2903, 0.7413, 0.7698], ["H", "2i", 0.3013, 0.9619, 0.7397], ["H", "2i", 0.3473, 0.3938, 0.7732], ["H", "2i", 0.3693, 0.6169, 0.3743], ["H", "2i", 0.4734, 0.5862, 0.154], ["O", "2i", 0.097, 0.407, 0.6678], ["O", "2i", 0.1126, 0.2113, 0.1368], ["O", "2i", 0.1526, 0.116, 0.4465], ["O", "2i", 0.1851, 0.7691, 0.085], ["O", "2i", 0.2043, 0.8954, 0.7759], ["O", "2i", 0.2486, 0.6668, 0.4472], ["O", "2i", 0.2819, 0.14, 0.9344], ["O", "2i", 0.3552, 0.2831, 0.3912], ["O", "2i", 0.3706, 0.3138, 0.0705], ["O", "2i", 0.4373, 0.471, 0.7666], ["O", "2i", 0.471, 0.957, 0.3405]], "relaxed_in": "r²SCAN+rVV10", "starting_structure": "a calculated one from the Open Quantum Materials Database"}, "values": {"sites": {"Np1": {"isomer_shift_mm_per_s": -43, "quadrupole_coupling_mm_per_s": null}, "Np2": {"isomer_shift_mm_per_s": -43, "quadrupole_coupling_mm_per_s": null}}, "mean_isomer_shift_mm_per_s": -43}, "ground_state": {"method": "r²SCAN+rVV10", "program": "dft", "energy_above_hull_meV_per_atom": 0, "magnetic_order": "ferromagnetic", "kind_of_order_is_decided_in_this_method": false}, "notes_on_the_results": {"notes": ["At Np1 the calculation gives a quadrupole coupling eQVzz of +238.95 mm/s, from Vzz = +122 towards a neighbouring O and η = 0.14, with Vzz in 10²¹ V/m².", "At Np2 the calculation gives a quadrupole coupling eQVzz of +220.90 mm/s, from Vzz = +113 towards a neighbouring O and η = 0.28, with Vzz in 10²¹ V/m².", "No quadrupole coupling is given as a value, since the f shell may be partly filled, and this calculation can't be relied on for which of its orbitals are filled.", "No hyperfine field is given, since at Np it usually comes mostly from the 5f electrons' orbital moment, which needs spin–orbit coupling.", "The remaining notes are on the crystal's structure and ground state.", "The magnetic order is undecided, since the lowest states are too close to rank with confidence."]}, "run_times": {"this_property": ["r²SCAN+rVV10 single point with electric field gradients (40 atoms, 144 k-points, spin-polarised, 800 eV cutoff): 15 min on 16 vCPUs (Intel Xeon)."]}}